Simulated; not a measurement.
{"property": "core-level binding energies and their shifts (XPS)", "surface": "amorphous Al₂O₃ with 7.2 OH per nm²", "species": "ClF3 (chlorine trifluoride), after a reaction on the surface. It is split into ClFO (with O from the slab, with no bond to the surface) and 2 × F (bonded to the surface's Al). Within the adsorbate 2 Cl–F bonds opened. Within the slab 1 Al–O and 1 O–H bonds opened and 1 O–H bond formed.", "structure_from": "r²SCAN+rVV10 in our DFT code relaxed it, after a search with a learned potential. That search was for the whole adsorbate and met this product on the way, so other products may lie lower, and the barrier to it wasn't calculated. In that functional it lies at -2.61 eV from the clean slab and the free adsorbate.", "series": ["Core levels of the products of the adsorption of fluorinating gases on amorphous Al₂O₃ with 7.2 OH per nm², changing the gas", "Core levels of the products of the adsorption of the compounds MF3 on amorphous Al₂O₃ with 7.2 OH per nm², changing the central atom M", "Core levels of the products of the adsorption of ClF3 on hydroxylated amorphous oxides, changing the oxide"], "slab": "The slab was cut from a glass that the learned potential PET-MAD-S 1.6 quenched from the melt, and that r²SCAN+rVV10 relaxed to zero stress. Its lower part is held, and carries three split water molecules. That potential placed the water, and annealed the slab, and r²SCAN+rVV10 then chose among several forms. Here its cell has 36 Al, 61 O, 14 H, Cl and 3 F in all, on 1.11 nm², which makes 0.90 of the added species per nm². This is one patch of 1.1 nm² of one glass, whose sites differ from each other and from other patches'. The clean face is metastable, as a rearranged form of a slab of 111 atoms lies about 1.0 eV lower in r²SCAN+rVV10.", "definition": "A binding energy is the energy that takes one electron out of that atom's core shell, with the other electrons relaxed and the nuclei held, as in the main line of an X-ray photoelectron spectrum (XPS). It counts from the clean face's vacuum level, with the substrate's own lines held where they are on the clean face, as spectra are aligned in practice. A measured spectrum counts from the sample's Fermi level, and so lies several eV lower, so it's the distances between the lines here, the substrate's included, that compare with one. A shift is this line less the other, so that a positive one is a higher binding energy. Its initial-state part is the change in the depth of the shell's Kohn–Sham level without a hole, and its final-state part is the rest, which is negative where the hole is better screened. Satellites, multiplets and vibrations are left out.", "method": "Plane-wave PAW DFT in VASP 6.6.1, in r²SCAN, HSE06 and PBEsol, all on that one structure, with a cutoff of 450 eV, real-space projectors, Gaussian smearing of 0.05 eV, the Γ point, and the Coulomb kernel cut off across the vacuum. The PAW files are Al_GW, O, H, Cl_GW and F. Each energy is the difference of two self-consistent total energies, with and without the hole (ΔSCF). The hole is spherical and has no spin, and the rest of the core is frozen. The runs have no spin. The electron leaves the slab. Our own classical correction turns the thin slab, with a hole in every cell, into a thick solid with one hole. It treats the hole as a charge in a layered dielectric (after Komsa and Pasquarello, Phys. Rev. Lett. 110, 095505, 2013), whose permittivity is the slab's own answer to a field in r²SCAN. With a hole the bands' fillings are held, with few or no empty bands, so VASP's warnings of too few bands and of their order are expected. The energy is minimised until a step gains under 3 meV, or for at most 16 steps (twice, if those still gain over 30), in PBEsol from the ground state's orbitals, and then in each other functional from the last one's. That aims at the state which grows out of the ground state, though where the hole pulls an empty level down, electrons can drift into it. Charges are Bader's, from critic2, and count the hole's own. They're only a rough guide to a shift, since a hole makes its atom's basin swell, and the border between two atoms of one element moves easily. So a species' gain of Bader electrons overstates what the hole draws from the slab, most of all where its atom is bonded to the surface. A bond here is a distance within about 0.4 Å of the sum of two covalent radii.", "scale": "The calculation gives only differences, so each functional is made to match one measured line of each element, which no shift depends on: Cl 2p3/2 at 207.39 eV in HCl gas (as given by Beach, 1985); F 1s at 694.31 eV in HF gas (as given by Beach, 1985); Al 2p3/2 at 72.7 eV from the Fermi level in aluminium (as given by Preobrajenski et al., 2021), with HSE06 made to match r²SCAN on AlCl3 gas instead; O 1s at 539.9 eV in H2O gas (as given by Ozaki et al., 2016). ", "known_errors": "Our lab check was on OH, water and small molecules on oxides, half of them on TiO₂. r²SCAN missed 14 measured shifts between two lines of one element in one sample by 0.30 eV on average, or 11% of their mean size (HSE06 by 0.31 eV and PBEsol by 0.29 eV), and by 1.1 at most, and had the right sign in 14 of the 14 of 0.2 eV or more. It missed 4 distances between lines of unlike elements by 0.34 eV on average, or 0.16% (HSE06 by 0.26 eV and PBEsol by 0.53 eV), and by 0.5 at most. That met our own marks. It had no case like this one, with such a species on this sort of substrate, so these values' errors may be larger. The scale of Al is set in a metallic crystal, and carries over to other materials less well. On such scales r²SCAN's binding energies of gases were off from measurements by -0.1 to +0.1 eV for Sn, -1.2 to -0.3 eV for Ti, -1.1 to -0.3 eV for Cr, +0.3 to +0.4 eV for Fe and +0.2 to +0.9 eV for Co (at most 0.3%), and no other element was tested. A distance between such a line and another element's has that error too, and shifts between like compounds should be surer. On the molecules by which we chose the PAW files, r²SCAN's shifts differed on average from those of all-electron PySCF, whose whole core relaxes, by 0.09 eV for Cl (3%; 7 molecules; 0.03 eV in the final-state part alone), 0.03 eV for F (3%; 8 molecules; 0.01 eV in the final-state part alone), 0.15 eV for Al (6%; 6 molecules; 0.09 eV in the final-state part alone) and 0.03 eV for O (2%; 8 molecules; 0.05 eV in the final-state part alone). In tests on a few insulators and semiconductors, a line moved by 0.03 eV on average and 0.16 at most with the holes twice as far apart, at the same coverage (21 holes, in PBEsol); by 0.03 eV on average and 0.10 at most with a thicker slab (9 holes, in PBEsol); by 0.01 eV on average and 0.08 at most with a finer k-mesh (15 holes, in PBEsol); by 0.03 eV on average and 0.13 at most with a cutoff of 600 eV and exact projectors (9 holes, in r²SCAN). Between our thin slabs of one compound, the distance of the substrate's own lines from each other varies by up to about 0.4 eV (0.7 in SrTiO₃). No shift of a surface species from a free molecule was checked against measurements, and such a one also has the error of the face's vacuum level. The lines are for this coverage, and include the field of the species in the other cells. In three PBEsol tests outside metals, a quarter of the coverage moved a line by 0.14 to 0.37 eV, or 14 to 27% of the species' change to the vacuum level. A line also depends on its structure: bonds 0.02 Å shorter moved one molecule's Hf 4f by 0.22 eV.", "substrate": {"about": "Its own lines are of a hole on one atom near the clean slab's middle, which is only 5 Å under its outermost atoms, moved by their initial-state shifts to the mean of that element's atoms there.", "binding_energy_eV": {"Al 2p3/2": {"r²SCAN": 79.2, "HSE06": 79.16, "PBEsol": 78.93}, "O 1s": {"r²SCAN": 536.03, "HSE06": 535.99, "PBEsol": 536.04}}, "standard_deviation_of_those_atoms'_levels_in_r²SCAN_eV": {"Al": 0.38, "O": 0.44}, "electronic_permittivity_in_the_slab's_middle_in_r²SCAN": 2.8, "change_of_the_vacuum_level_from_the_clean_face's_in_r²SCAN_eV": 0.28}, "lines": [{"line": "Cl 2p3/2", "atom": "Cl1", "which_is": "Cl in ClF, bonded to F, and to O of the surface", "atoms_like_it_with_itself": 1, "bond_lengths_ang": {"F": [1.69], "surface O": [1.52]}, "hydrogen_bonds": ["accepted from O, 2.32 Å from the H"], "height_over_the_clean_face's_outermost_heavy_atom_ang": 0.1, "binding_energy_eV": {"r²SCAN": null, "HSE06": null, "PBEsol": null}}, {"line": "F 1s", "atom": "F2", "which_is": "F, bonded to Al of the surface", "atoms_like_it_with_itself": 2, "bond_lengths_ang": {"surface Al": [1.87]}, "hydrogen_bonds": ["accepted from O, 2.11 Å from the H"], "height_over_the_clean_face's_outermost_heavy_atom_ang": -1.7, "binding_energy_eV": {"r²SCAN": 688.96, "HSE06": 688.84, "PBEsol": 688.97}, "shifts": [{"from": "free ClF3's F bonded to Cl (the mean of 3 such atoms, at 693.16 eV in r²SCAN, which lie from 692.35 to 694.77)", "eV": {"r²SCAN": -4.2, "HSE06": -4.27, "PBEsol": -4.21}, "initial-state_part_in_r²SCAN_eV": -3.25, "final-state_part_in_r²SCAN_eV": -0.95}], "in_r²SCAN": {"bader_charge_without_and_with_the_hole_e": [-0.82, -0.05], "species'_gain_of_bader_electrons_with_the_hole": 0.17, "range_of_the_like_atoms'_initial-state_shifts_from_this_one_eV": [0.0, 0.21], "correction_for_the_hole's_images_already_included_eV": 2.74}}, {"line": "F 1s", "atom": "F3", "which_is": "F in ClF, bonded to Cl", "atoms_like_it_with_itself": 1, "bond_lengths_ang": {"Cl": [1.69]}, "height_over_the_clean_face's_outermost_heavy_atom_ang": 1.5, "rerun": "So r²SCAN and HSE06 were run again from r²SCAN's own ground state, which stops sooner, with less of that transfer, and those are the values here. Where a transfer is real, the first value may be the better one. PBEsol's correction for the images takes the new dipole too. At first r²SCAN gave 690.31 eV.", "doubt": "Its energy was slow to settle, probably as electrons drifted into a level that the hole pulls down. So every functional's value may include some or all of that transfer, and a measured line may be split, or lie higher. ", "binding_energy_eV": {"r²SCAN": 690.75, "HSE06": 690.85, "PBEsol": 690.61}, "shifts": [{"from": "free ClF3's F bonded to Cl (the mean of 3 such atoms, at 693.16 eV in r²SCAN, which lie from 692.35 to 694.77)", "eV": {"r²SCAN": -2.41, "HSE06": -2.26, "PBEsol": -2.56}, "initial-state_part_in_r²SCAN_eV": -0.55, "final-state_part_in_r²SCAN_eV": -1.86}], "in_r²SCAN": {"bader_charge_without_and_with_the_hole_e": [-0.43, 0.11], "species'_gain_of_bader_electrons_with_the_hole": 0.43, "correction_for_the_hole's_images_already_included_eV": 2.92}}, {"line": "Al 2p3/2", "atom": "Al4", "which_is": "surface Al bonded to 5 O, and to F of the species", "atoms_like_it_with_itself": 1, "bond_lengths_ang": {"O": [1.78, 1.85, 1.91, 1.99, 2.01], "species F": [1.87]}, "height_over_the_clean_face's_outermost_heavy_atom_ang": -3.3, "binding_energy_eV": {"r²SCAN": 79.16, "HSE06": 79.11, "PBEsol": 78.89}, "shifts": [{"from": "the substrate's own line", "eV": {"r²SCAN": -0.03, "HSE06": -0.04, "PBEsol": -0.04}, "initial-state_part_in_r²SCAN_eV": -0.15, "final-state_part_in_r²SCAN_eV": 0.12}], "in_r²SCAN": {"bader_charge_without_and_with_the_hole_e": [2.53, 3.01], "correction_for_the_hole's_images_already_included_eV": 2.6}}, {"line": "O 1s", "atom": "O5", "which_is": "surface O bonded to Cl of the species", "atoms_like_it_with_itself": 1, "bond_lengths_ang": {"species Cl": [1.52]}, "hydrogen_bonds": ["accepted from O, 1.54 Å from the H"], "height_over_the_clean_face's_outermost_heavy_atom_ang": -0.3, "rerun": "So r²SCAN and HSE06 were run again from r²SCAN's own ground state, which stops sooner, with less of that transfer, and those are the values here. Where a transfer is real, the first value may be the better one. PBEsol's correction for the images takes the new dipole too. At first r²SCAN gave 537.94 eV.", "doubt": "Its energy was slow to settle, probably as electrons drifted into a level that the hole pulls down. So every functional's value may include some or all of that transfer, and a measured line may be split, or lie higher. ", "binding_energy_eV": {"r²SCAN": 538.16, "HSE06": 538.3, "PBEsol": 538.05}, "shifts": [{"from": "the substrate's own line", "eV": {"r²SCAN": 2.13, "HSE06": 2.31, "PBEsol": 2.0}, "initial-state_part_in_r²SCAN_eV": 2.26, "final-state_part_in_r²SCAN_eV": -0.13}], "in_r²SCAN": {"bader_charge_without_and_with_the_hole_e": [-0.83, -0.5], "correction_for_the_hole's_images_already_included_eV": 2.89}}, {"line": "O 1s", "atom": "O6", "which_is": "surface O bonded to H and 2 Al", "atoms_like_it_with_itself": 1, "bond_lengths_ang": {"H": [1.02], "Al": [1.8, 1.83]}, "hydrogen_bonds": ["donated to O, 1.54 Å from the H", "donated to Cl, 2.32 Å from the H", "accepted from O, 1.97 Å from the H"], "height_over_the_clean_face's_outermost_heavy_atom_ang": -2.5, "binding_energy_eV": {"r²SCAN": 538.25, "HSE06": 538.24, "PBEsol": 538.15}, "shifts": [{"from": "the substrate's own line", "eV": {"r²SCAN": 2.22, "HSE06": 2.25, "PBEsol": 2.11}, "initial-state_part_in_r²SCAN_eV": 1.79, "final-state_part_in_r²SCAN_eV": 0.43}], "in_r²SCAN": {"bader_charge_without_and_with_the_hole_e": [-1.57, -0.91], "correction_for_the_hole's_images_already_included_eV": 2.66}}, {"line": "Al 2p3/2", "atom": "Al7", "which_is": "surface Al bonded to 4 O, and to F of the species", "atoms_like_it_with_itself": 1, "bond_lengths_ang": {"O": [1.77, 1.83, 1.87, 2.21], "species F": [1.68]}, "height_over_the_clean_face's_outermost_heavy_atom_ang": -1.5, "binding_energy_eV": {"r²SCAN": 79.87, "HSE06": 79.87, "PBEsol": 79.59}, "shifts": [{"from": "the substrate's own line", "eV": {"r²SCAN": 0.67, "HSE06": 0.71, "PBEsol": 0.65}, "initial-state_part_in_r²SCAN_eV": 0.23, "final-state_part_in_r²SCAN_eV": 0.44}], "in_r²SCAN": {"bader_charge_without_and_with_the_hole_e": [2.5, 2.98], "correction_for_the_hole's_images_already_included_eV": 2.74}}], "agreement_of_the_functionals": {"shifts_whose_sign_they_agree_on": 5, "shifts_whose_sign_they_disagree_on": 0, "other_shifts_within_0.1_eV_of_zero_in_one_or_more": 1, "their_mean_span": "0.15 eV, or 8% of the shifts' mean size"}, "clean_face's_top_atoms'_binding_energies_in_r²SCAN_eV": ["O bonded to H and 2 Al, 1.3 Å deep: 537.32", "O bonded to H and 2 Al, 2.4 Å deep: 537.54", "Al bonded to 5 O, 1.4 Å deep: 79.40", "Al bonded to 5 O, 3.2 Å deep: 79.84", "O bonded to H and Al, 0.0 Å deep: 536.31", "O bonded to H and Al, 0.5 Å deep: 537.19", "O bonded to H and 3 Al, 2.9 Å deep: 537.35", "Al bonded to 6 O, 2.8 Å deep: 79.67", "O bonded to 3 Al, 2.8 Å deep: 535.97", "O bonded to 3 Al, 2.8 Å deep: 536.76", "Al bonded to 4 O, 3.0 Å deep: 79.31", "O bonded to 2 Al, 2.5 Å deep: 535.84"], "structure": {"about": "In Å, with z along the outward normal. The atoms with lines are numbered, and the rest of the species and the slab's nearest atoms follow.", "cell_ang": [[10.363, 0.0, 0.0], [-0.074, 10.699, 0.0], [0.0, 0.0, 23.0]], "atoms": ["Cl1 0.00 0.00 0.00", "F2 -0.42 -1.39 -1.85", "F3 -0.19 1.00 1.35", "Al4 -1.38 -1.37 -3.45", "O5 1.45 0.21 -0.40", "O6 0.94 1.30 -2.61", "Al7 -3.32 -0.03 -1.60", "F -2.53 -0.05 -0.12", "H 1.23 1.04 -1.67", "O -3.68 1.65 -2.04", "O -0.88 -3.03 -3.86", "Al 0.34 2.92 -3.12", "Al 1.65 0.05 -3.74", "O -3.01 -1.60 -2.49", "O -1.72 0.41 -3.05", "O -4.89 -0.96 -1.15", "H -0.96 0.77 -2.57", "O -2.43 -1.20 -5.14", "O 0.42 -1.00 -4.27", "H 1.36 -2.53 -1.94", "H -5.59 -0.73 -0.54", "Al -4.28 -2.57 -1.78", "O 2.69 1.07 -4.71", "Al -2.73 1.80 -3.66", "O 1.76 -2.99 -2.69", "O 1.59 4.07 -2.53", "O -1.37 2.94 -2.89", "Al 0.77 -2.80 -4.71", "O 0.59 3.12 -4.85", "O 3.19 -0.58 -2.98", "Al -2.08 -4.05 -4.51", "O -4.51 0.65 -4.23"]}, "run_times": ["the ground state of a slab in VASP, in PBEsol and then r²SCAN and then HSE06, with its answer to a field (115 atoms): 832 s on 16 vCPUs (AMD EPYC).", "a core hole of a slab in VASP, in PBEsol and then r²SCAN and then HSE06, 7 runs (115 atoms): 462 to 734 s each on 16 vCPUs (AMD EPYC, Intel Xeon).", "a core hole of a slab in VASP, in r²SCAN and then HSE06, 2 runs (115 atoms): 785 to 854 s each on 16 vCPUs (AMD EPYC)."]}